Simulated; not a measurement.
{"formula": "CH7N3O4S", "space_group": "P2_1/c", "property": "orbital make-up of the electronic states", "method": {"name": "r²SCAN+rVV10, with Löwdin's projections of the states", "program": "our DFT code", "known_error": "In our tests on 61 crystals, our DFT code and VASP agreed within 0.05 eV on a centre and 1 point on a share nine times in ten, but another choice of orbitals often changes a share by 10 to 60% of itself, and typically moves a centre by 0.1 eV, or by 0.3 for an early metal's d and 0.7 for a metal's p."}, "notes": ["Our DFT code projects the states on free atoms' orbitals, made orthogonal by Löwdin's method, and our own script averages over energy, so counts and shares are approximate.", "A shell's centre is the mean energy of the middle 80% of its filled states, over all its element's atoms, and its marks are the means around their 10% and 90% points. Its count includes its share of the bonds, so a formally empty shell has one too.", "Energies are from the valence-band top, and states are counted down to −12 eV. A shell may have gaps between its marks, so its centre is a mean and needn't be a level. Weight in a distant band can pull a mark far out, and the centre too.", "The shares of the highest filled and the lowest empty state are means over any states that are degenerate with them. Those within 0.3 eV can differ, since a flatter band nearby can outweigh that state.", "The rest of the states lies in shells that aren't named, such as most elements' outer s, or in no orbital, as between the atoms.", "The remaining notes are on the crystal's structure and ground state.", "In a crystal of molecules, the gap in r²SCAN+rVV10 was typically 35 to 45% narrower than by G₀W₀ in our tests."], "caution": "Some of these results are doubtful; see the notes after them.", "values": {"filled_shells": {"C 2p": {"electrons_per_atom": 1.8, "centre_eV": -5.84, "lower_mark_eV": -8.4, "upper_mark_eV": -4.2}, "H 1s": {"electrons_per_atom": 0.5, "centre_eV": -7.31, "lower_mark_eV": -10.1, "upper_mark_eV": -5.3}, "O 2p": {"electrons_per_atom": 4.9, "centre_eV": -2.99, "lower_mark_eV": -7.4, "upper_mark_eV": -0.5}, "N 2p": {"electrons_per_atom": 4.2, "centre_eV": -4.7, "lower_mark_eV": -9.1, "upper_mark_eV": -0.2}, "S 3p": {"electrons_per_atom": 1.3, "centre_eV": -6.19, "lower_mark_eV": -8.9, "upper_mark_eV": -3.6}}, "shares_within_0.3_eV_of_the_valence_band_top_percent": {"N 2p": 80, "O 2p": 19, "the rest": 1}, "shares_within_0.3_eV_of_the_conduction_band_bottom_percent": {"C 2p": 42, "N 2p": 34, "H 1s": 7, "O 2p": 1, "the rest": 16}, "shares_of_the_highest_filled_state_percent": {"N 2p": 93, "O 2p": 6, "the rest": 1}, "shares_of_the_lowest_empty_state_percent": {"C 2p": 45, "N 2p": 35, "H 1s": 4, "S 3p": 1, "the rest": 15}}, "structure": {"cell": {"a": 8.076, "b": 4.838, "c": 16.404, "beta": 119.97}, "sites": [["C", "4e", 0.1564, 0.0621, 0.3796], ["H", "4e", -0.0145, 0.1077, 0.82], ["H", "4e", 0.0724, 0.5513, 0.1007], ["H", "4e", 0.0948, 0.7185, 0.9517], ["H", "4e", 0.1933, 0.114, 0.813], ["H", "4e", 0.3696, 0.7181, 0.9451], ["H", "4e", 0.4018, 0.48, 0.8744], ["H", "4e", 0.3974, 0.1273, 0.7045], ["O", "4e", 0.22, 0.601, 0.6427], ["O", "4e", 0.3225, 0.5196, 0.5272], ["O", "4e", 0.3673, 0.1671, 0.6378], ["O", "4e", 0.4423, 0.0912, 0.8083], ["N", "4e", 0.0491, 0.5456, 0.9119], ["N", "4e", 0.0957, 0.2164, 0.8232], ["N", "4e", 0.3193, 0.5594, 0.8988], ["S", "4e", 0.3641, 0.4891, 0.6235]], "relaxed_in": "r²SCAN+rVV10", "starting_structure": "a measured one from the Crystallography Open Database"}, "ground_state": {"method": "r²SCAN+rVV10", "program": "our DFT code", "energy_above_hull_meV_per_atom": 40, "magnetic_order": "none"}, "notes_on_the_results": {"notes": ["What a shell has below the lowest energy that is counted, as in the 2s bands of N, O and F, is left out, so its count can be short. That limit may run through a band here, so the marks and centres of H 1s may depend on it.", "The remaining notes are on the crystal's structure and ground state.", "Its volume ends 7% smaller than in the measured structure from which it began. The calculation leaves out thermal and zero-point expansion."]}, "run_times": {"this_property": ["Our DFT code, r²SCAN+rVV10 single point with density of states (64 atoms, 45 k-points, 336-point k-mesh for the density of states): 2.4 min on 16 vCPUs (Intel Xeon)."]}}